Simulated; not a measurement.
{"formula": "NbRhZn", "space_group": "P-62m", "property": "optical response and colour of a metal", "method": {"name": "r²SCAN", "program": "dft", "known_error": "In our tests on 21 metals, its reflectance near 633 nm missed the measured one by 4 percentage points in the median, but by 19 to 28 in copper, TiN and AuAl₂, and in an earlier test by 38 in VN."}, "notes": ["The spectrum is that of independent particles, without local fields or spin–orbit coupling. The free electrons' damping isn't calculated, but taken as 0.1 eV. The transitions between bands are smeared by 0.1 eV, and their lifetimes, which would smooth peaks and dips, are left out.", "A reflectance is a flat surface's at normal incidence, and the colour is that of its mirror reflection in daylight. They and ε are means over polarisations. The film is free-standing and has that mean ε, and the sunlight is AM1.5G. The sphere is far smaller than the wavelength, and a value for a range is a mean over photon energy.", "The lowest plasmon is taken as the first energy at which ε₁ rises through zero with an ε₂ under 2, or under 5 if that zero is sharp. The strongest peak of energy loss can lie far higher. Over 8 eV ε₁ often grazes zero, so the plasmon can be many eV wide, and another zero could have counted. Its energy hasn't been tested against measurement."], "values": {"unscreened_plasma_energy_of_free_electrons_eV": 3.83, "least_unscreened_plasma_energy_over_polarisations_eV": 3.14, "polarisation_of_plasmon_and_onset": "along c", "lowest_plasmon_eV": 14.28, "interband_onset_eV": null, "reflectance_percent": {"450 nm": 53, "550 nm": 58, "633 nm": 59, "650 nm": 59}, "permittivity_at_633_nm": {"ε1": 2.0, "ε2": 31}, "interband_ε2": {"0.5 eV": 75, "0.75 eV": 44, "1 eV": 29, "1.25 eV": 31, "1.5 eV": 28, "2 eV": 30, "3 eV": 20, "5 eV": 12}, "colour_CIELAB": {"L*": 81, "a*": -1, "b*": 4, "C*": 4}, "sunlight_absorbed_by_an_opaque_piece_percent": 40, "daylight_through_a_10_nm_film_percent": 16, "width_of_hyperbolic_range_eV": 0.0, "absorption_of_a_small_sphere_in_water_um2_per_um3": {"400 to 700 nm": 11, "700 to 1350 nm": 4.1}, "mean_interband_ε2_from_800_to_2500_nm": 38}, "structure": {"cell": {"a": 7.403, "c": 2.846}, "sites": [["Nb", "3f", 0.3659, 0, 0], ["Rh", "1a", 0, 0, 0], ["Rh", "2d", "1/3", "2/3", 0.5], ["Zn", "3g", 0.7033, 0, 0.5]], "relaxed_in": "r²SCAN", "starting_structure": "a calculated one from the Alexandria database"}, "ground_state": {"method": "r²SCAN", "program": "dft", "energy_above_hull_meV_per_atom": 45, "magnetic_order": "none"}, "notes_on_the_results": {"notes": ["The free electrons' plasma energy is 3.83 eV (3.1 across c and 4.9 along c). The plasmon is given for light polarised along c, where the crystal conducts best. That polarisation's ε₁ first rises through zero at 1.95 eV, but with an ε₂ of 22 that is too damped to count as a plasmon. The lowest zero that is sharp, or has little loss, is the plasmon at 14.28 eV.", "For light polarised along c, the ε₂ of the transitions between bands is already over 1 at 0.3 eV, the lowest energy that is looked at, so no onset is given. A clear window, in which it stays under 1 just above the plasmon, is looked for only where the plasmon lies under 5 eV.", "At 633 nm, depending on the polarisation, it reflects 61% across c and 55% along c, a contrast of 7 points by the unrounded values.", "The absorption of a small sphere of it in water has no strong, clear peak between 0.5 and 5 eV, but rises to 42 μm² per μm³ by 5 eV. The sphere's plasmon needs ε₁ near −3.5 and a small ε₂.", "From 0.82 eV to 1.94 eV, ε₁ is negative for one polarisation and positive for another, and that is the widest of several such stretches. But to count as hyperbolic it has to be larger in size than ε₂ in both, and no such range is 0.05 eV wide. Within that stretch it comes nearest at 1.12 eV, where ε is 15 + 32i across c and −15 + 27i along c."]}, "run_times": {"this_property": ["r²SCAN single point with independent-particle optics (9 atoms, 540 k-points, 138 bands, k·p interpolation between the k-points): 1.9 min on 4 vCPUs (AMD EPYC)."]}}